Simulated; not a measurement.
{"formula": "Ni6ZnGa", "space_group": "P4/mmm", "property": "plasma frequency and Fermi velocity", "method": {"name": "r²SCAN", "program": "The DFT code and BoltzTraP2 26.3.1", "known_error": "In our tests on 28 metals, its plasma frequencies missed the measured ones by 13% in the median and were mostly too high, most of all in the magnets Fe and FeSn, at 1.7 and 2.6 times the measured."}, "notes": ["BoltzTraP2 interpolated the bands from 224 irreducible k-points. The sums over the Fermi surface are at 300 K, without spin–orbit coupling. The plasma frequency is Drude's, unscreened. All electrons are taken to have one mean free path λ, which isn't calculated. Correlations that make electrons heavier are left out.", "These are the figures of the magnetic order that is given, and can change much with that order.", "The remaining notes are on the crystal's structure and ground state.", "r²SCAN can give a metal moments that are too large, or that the real one lacks, and can choose the wrong order."], "values": {"plasma_frequency_eV": 4.9, "rms_fermi_velocity_1e5_m_per_s": 4.22, "resistivity_times_mean_free_path_1e-16_ohm_m2": 9.76, "lowest_plasma_frequency_eV": 4.79, "highest_plasma_frequency_eV": 4.96, "resistivity_times_mean_free_path_along_best_axis_1e-16_ohm_m2": 9.7, "resistivity_times_mean_free_path_along_worst_axis_1e-16_ohm_m2": 9.88, "spin_polarisation_of_current_percent": 7}, "structure": {"cell": {"a": 3.54, "c": 7.058}, "sites": [["Ni", "1a", 0, 0, 0], ["Ni", "1b", 0, 0, 0.5], ["Ni", "4i", 0, 0.5, 0.2504], ["Zn", "1c", 0.5, 0.5, 0], ["Ga", "1d", 0.5, 0.5, 0.5]], "relaxed_in": "r²SCAN", "starting_structure": "a calculated one from the Alexandria database"}, "ground_state": {"method": "r²SCAN", "program": "dft", "energy_above_hull_meV_per_atom": 13, "magnetic_order": "ferromagnetic"}, "notes_on_the_results": {"notes": ["The plasma frequency is 4.96 eV in the ab plane and 4.79 along c, with a root mean square of 4.90.", "The resistivity times λ is 9.70 × 10⁻¹⁶ Ω m² in the ab plane and 9.88 along c, with a harmonic mean of 9.76.", "The mean plasma frequency is 3.58 eV for the majority spin and 3.35 eV for the minority spin, which add in squares. In these sums the two spins have 0.12 and 0.45 states per eV and atom, with root-mean-square velocities of 6.72 and 3.25 × 10⁵ m/s. With one relaxation time, the current's spin polarisation is 7%, in favour of the majority spin."]}, "run_times": {"this_property": ["r²SCAN single point with band energies, 3 runs (8 atoms, 968 k-points, spin-polarised): from 11 s (bands at 90 k-points) to 24 s (bands at 320 k-points) on 16 vCPUs (AMD EPYC), summing to 56 s.", "BoltzTraP2, band interpolation and Boltzmann transport, 2 runs (8 atoms, 20 bands): 17 s (90 irreducible k-points) and 24 s (224 irreducible k-points) on 4 vCPUs.", "Together these used 18 vCPU-minutes."]}}